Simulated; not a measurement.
{"formula": "MnWO4", "space_group": "P2/c", "property": "each d shell's own U and V, and the gap and moments with them", "method": {"name": "linear response for U and V in r²SCAN, starting from the crystal as relaxed in r²SCAN+U (U = 1.7 eV on Mn and 3 eV on W)", "program": "dft", "settings": {"element": "Mn"}, "run_in": "r²SCAN+U+V", "as_run": ["The DFT code calculated U and V by linear response in r²SCAN, from small finite shifts of the levels, in the ground state's magnetic order and with no atom moved, and repeated that until they were self-consistent."], "by_quantity": ["band gap, spin moment of Mn: r²SCAN with its own U and V"], "in_general": "U, the repulsion within a d shell, and V, that with the ligands' p shells, come from their occupations' response to shifted levels, self-consistently in r²SCAN, on the ground state's structure and magnetic order. A U belongs to its functional and orbitals, here the 2+ ions'. Gaps missed measured ones by 0.4 eV on average in chlorides, bromides and chalcogenides, and 1 in oxides. MnF₂'s is over 3 eV too narrow. The DFT code calculates the states, their responses and each U and V. Our own scripts take means, gaps and orbitals' shares from its outputs, and the middle of any V that it gives only as a range.", "caveats": ["U and V are calculated, but the orbitals on which they act were chosen here partly for giving gaps nearer to some measured ones, perhaps including this crystal's."]}, "notes": ["The DFT code calculated U and V by linear response in r²SCAN, from small finite shifts of the levels, in the ground state's magnetic order and with no atom moved, and repeated that until they were self-consistent."], "structure": {"cell": {"a": 4.824, "b": 5.771, "c": 5, "beta": 91.1}, "sites": [["Mn", "2e", 0, 0.1816, 0.25], ["W", "2f", 0.5, 0.6799, 0.25], ["O", "4g", 0.2483, 0.1263, 0.6048], ["O", "4g", 0.2898, 0.3969, 0.0578]], "relaxed_in": "r²SCAN+U (U = 1.7 eV on Mn and 3 eV on W)", "starting_structure": "a measured one from the Crystallography Open Database"}, "values": {"mean_U_by_linear_response_in_r²SCAN_in_eV": 6.64, "mean_V_to_the_ligands_by_linear_response_in_r²SCAN_in_eV": 1.11, "band_gap_by_r²SCAN+U+V_in_eV": 3.8, "band_gap_by_r²SCAN+U_with_its_own_U_and_no_V_in_eV": 3.49, "largest_moment_of_an_atom_by_r²SCAN+U+V_in_μB": 4.26}, "notes_on_the_results": {"notes": ["U: Mn 6.64 and W 3.58 eV. V: Mn–O 1.18 eV at 2.11 Å and 1.04 eV at 2.27 Å, with 1.12 eV at lengths between; W–O 0.93 eV at 1.79 Å and 0.69 eV at 2.14 Å, with 0.85 eV at lengths between.", "Raising the d levels of one Mn atom drives electrons out of its shell at 0.0306 per eV with the potential held, and at 0.0258 once the other electrons have responded. U is roughly the difference of those two rates' reciprocals.", "Occupations of the natural d orbitals, out of 1: Mn, 5.13 electrons, majority 0.99 × 5 and minority 0.06 × 2, 0.02 × 3; W, 3.44 electrons, 0.38 × 2, 0.32 × 2, 0.31 of each spin.", "Band gap: U and V give 3.80 eV, the same U alone gives 3.49 eV, and plain r²SCAN gives 2.04 eV.", "Moments within atomic spheres, with U and V, with the same U alone and with neither, in turn: Mn 4.26, 4.28 and 4.13 μB.", "Within 0.3 eV of the k-mesh's band edges, the valence band is 73% O p, 22% Mn d and 3% W d, and the conduction band 73% W d and 19% O p. Here d is counted on the 2+ ions' orbitals. So large a U sinks the filled d levels too far: the top came out mostly O p even in oxides whose real top is a 3d shell's, such as LiCoO₂, so this can't show whether the real top is d or p."]}, "run_times": {"this_calculation": ["r²SCAN+U+V self-consistent Hubbard parameters by finite-difference linear response in the cell and a supercell, with ground states and bands (192 atoms, 2 k-points, spin-polarised): 2.4 h on 60 vCPUs (Intel Xeon)."]}}